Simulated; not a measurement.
{"material": "monolayer SnS₂ on Ag(111)", "family": "contacts to monolayer semiconductors", "design": {"channel": "SnS2", "contact": "Ag", "face": null}, "system": "monolayer SnS₂ on Ag(111)", "channel": "SnS₂", "contact": "Ag", "contact_structure": "fcc", "contact_face": "(111)", "method": "One unstrained sheet on a slab of the contact, relaxed in r²SCAN+rVV10 by our DFT code, with 0.1 eV of Gaussian smearing, from a structure that the learned potential PET-MAD had chosen and relaxed. The free sheet's HSE06 band edges, with spin–orbit shifts from r²SCAN in VASP, are placed by the electrostatic potential at the sheet's innermost atoms. The values are the cells' weighted mean.", "check_against_measurements": {"summary": "Against published spectra of 18 monolayers on clean conductors (such as those of Bruix et al.), hole barriers were 0.20 eV off (root mean square, and 0.64 at worst), and the change from one channel to another 0.13 eV off, while three monolayer transistors' electron barriers (Xing et al. and Liu et al.) were 0.16 to 0.63 eV under the calculated ones. The change from one contact to another is much less sure: in those spectra it was 0.23 eV off, no better than predicting no change (0.20), and in devices, mostly of thicker flakes that were calculated as one sheet, it was 0.34 eV off against 0.42, a gain that rests on one laboratory's series, with only 5 of 14 large calculated changes measured at half their size or more. One more measured contact gave no result, as its relaxation didn't settle. A later comparison, with one spectrum each of MoSSe, WSSe, PtTe₂, phosphorene, arsenene and PbI₂ (such as that of Sakano et al.), was worse: their hole barriers were 0.38 eV off (0.73 for phosphorene), and a change of channel 0.41 eV, against 0.73 for predicting none. Beyond those, only the dichalcogenides of Mo and W, PtSe₂, InSe and GaSe were compared. The other properties, the metallic compounds and most of the other contacts weren't.", "properties": {"electron barrier": {"bar": "missed, with an error of 0.23 eV in a change of contact in spectra, against 0.20 for predicting no change, though it met the bar in devices and, over all the spectra, for a change of channel", "least_change_taken_as_resolved": "0.45 eV"}, "hole barrier": {"bar": "missed, with an error of 0.23 eV in a change of contact in spectra, against 0.20 for predicting no change, though it met the bar in devices and, over all the spectra, for a change of channel", "least_change_taken_as_resolved": "0.45 eV"}}, "failed": {"a barrier's change between two contacts, against spectra": "an error in a change of 0.23 eV, against a bar of 0.40 and 0.20 for predicting no change, though it beat that against devices"}}, "limits": "This is an ideal, clean and static contact to an undoped sheet, unlike a metal that is evaporated straight onto one. The free sheet's edges are moved rigidly, which leaves out the contact's screening of the gap and the mixing of their states. Barriers read from transistors can be far lower. Only Fe, Co and Ni have spin, and no charge density wave is looked for. The sheet can shift one thin slab's work function by up to about 0.3 eV.", "caution": "Some of these results are doubtful; see the notes after them.", "definitions": "The electron barrier is the sheet's conduction edge less the Fermi level, and the hole barrier the Fermi level less its valence edge. The spacing is between the two facing planes of atoms. The work of separation parts the two without letting either relax.", "free_sheet": {"lattice_A": [3.655, 3.655], "ionisation_energy_eV": 7.399, "electron_affinity_eV": 4.935}, "values": {"electron_barrier_eV": 0.138, "hole_barrier_eV": 2.325, "work_function_of_slab_underside_eV": 4.505, "vacuum_level_change_on_adding_sheet_eV": 0.564, "rigid_work_of_separation_J_per_m2": 0.902, "spacing_between_outer_planes_A": 2.394}, "cells": [{"contact_thickness": "4 planes", "contact_strains": [-0.0023, -0.0023], "area_A2": 150.42, "weight": 0.5, "values": {"electron_barrier_eV": 0.124, "hole_barrier_eV": 2.34, "work_function_of_slab_underside_eV": 4.49, "vacuum_level_change_on_adding_sheet_eV": 0.565, "rigid_work_of_separation_J_per_m2": 0.904, "spacing_between_outer_planes_A": 2.374}, "largest_force_eV_per_A": 0.022, "structure_from_learned_potential": {"cell_A": [[-3.655, 12.662, 0.0], [-9.138, -9.496, 0.0], [0.0, 0.0, 26.712]], "symbols": ["Sn", "S", "S", "Sn", "S", "S", "Sn", "S", "S", "Sn", "S", "S", "Sn", "S", "S", "Sn", "S", "S", "Sn", "S", "S", "Sn", "S", "S", "Sn", "S", "S", "Sn", "S", "S", "Sn", "S", "S", "Sn", "S", "S", "Sn", "S", "S", "Ag", "Ag", "Ag", "Ag", "Ag", "Ag", "Ag", "Ag", "Ag", "Ag", "Ag", "Ag", "Ag", "Ag", "Ag", "Ag", "Ag", "Ag", "Ag", "Ag", "Ag", "Ag", "Ag", "Ag", "Ag", "Ag", "Ag", "Ag", "Ag", "Ag", "Ag", "Ag", "Ag", "Ag", "Ag", "Ag", "Ag", "Ag", "Ag", "Ag", "Ag", "Ag", "Ag", "Ag", "Ag", "Ag", "Ag", "Ag", "Ag", "Ag", "Ag", "Ag", "Ag", "Ag", "Ag", "Ag", "Ag", "Ag", "Ag", "Ag", "Ag", "Ag", "Ag", "Ag", "Ag", "Ag", "Ag", "Ag", "Ag", "Ag", "Ag", "Ag", "Ag", "Ag", "Ag", "Ag", "Ag", "Ag", "Ag", "Ag", "Ag", "Ag", "Ag", "Ag"], "positions_A": [[-19.904, -2.998, 18.228], [-19.901, -0.903, 19.711], [-18.098, -1.933, 16.676], [-21.736, 0.159, 18.278], [-21.74, 2.281, 19.712], [-19.924, 1.204, 16.73], [-23.556, 3.324, 18.228], [-23.573, 5.453, 19.647], [-21.727, 4.356, 16.678], [-18.078, 0.154, 18.246], [-18.071, 2.273, 19.686], [-16.277, 1.198, 16.648], [-19.912, 3.327, 18.248], [-19.915, 5.445, 19.684], [-18.107, 4.361, 16.654], [-21.728, 6.502, 18.209], [-21.734, 8.603, 19.676], [-19.91, 7.547, 16.62], [-16.266, 3.322, 18.192], [-16.258, 5.426, 19.658], [-14.438, 4.39, 16.609], [-18.093, 6.493, 18.218], [-18.081, 8.598, 19.679], [-16.248, 7.548, 16.642], [-19.901, 9.652, 18.219], [-19.89, 11.765, 19.672], [-18.071, 10.7, 16.627], [-12.594, 3.331, 18.159], [-12.606, 5.424, 19.648], [-10.762, 4.402, 16.624], [-14.437, 6.492, 18.208], [-14.44, 8.587, 19.695], [-12.595, 7.578, 16.702], [-16.253, 9.646, 18.223], [-16.256, 11.767, 19.667], [-14.395, 10.701, 16.706], [-18.073, 12.807, 18.188], [-18.073, 14.933, 19.622], [-16.234, 13.858, 16.62], [-0.003, -0.007, 14.102], [-1.293, 2.552, 14.121], [-2.867, 0.158, 14.113], [-4.436, -2.244, 14.123], [-5.998, -4.669, 14.123], [-7.565, -7.093, 14.123], [-2.609, 5.115, 14.127], [-4.174, 2.713, 14.136], [-5.747, 0.312, 14.121], [-7.311, -2.105, 14.122], [-8.871, -4.53, 14.121], [-3.926, 7.684, 14.127], [-5.485, 5.272, 14.143], [-7.057, 2.867, 14.137], [-8.631, 0.454, 14.121], [-10.192, -1.964, 14.122], [-5.228, 10.259, 14.115], [-6.788, 7.847, 14.136], [-8.35, 5.428, 14.138], [-9.931, 3.01, 14.125], [-11.505, 0.6, 14.121], [-11.401, 2.261, 11.772], [-9.051, -7.838, 11.772], [-1.48, -0.754, 11.772], [-3.046, -3.166, 11.772], [-8.268, 7.085, 11.772], [-9.834, 4.673, 11.772], [-1.218, 4.221, 11.772], [-2.785, 1.809, 11.772], [-4.351, -0.603, 11.772], [-5.918, -3.015, 11.772], [-7.484, -5.427, 11.772], [-2.524, 6.783, 11.772], [-4.09, 4.371, 11.772], [-5.657, 1.96, 11.772], [-7.223, -0.452, 11.772], [-8.79, -2.864, 11.772], [-3.829, 9.346, 11.772], [-5.396, 6.934, 11.772], [-6.962, 4.522, 11.772], [-8.529, 2.11, 11.772], [-10.095, -0.302, 11.772], [-10.008, 1.357, 9.392], [-11.314, 3.919, 9.392], [-3.742, 11.004, 9.392], [-5.309, 8.592, 9.392], [-6.875, 6.18, 9.392], [-8.442, 3.768, 9.392], [-8.964, -6.18, 9.392], [-1.392, 0.904, 9.392], [-2.959, -1.507, 9.392], [-4.526, -3.919, 9.392], [-6.092, -6.331, 9.392], [-10.269, -3.618, 9.392], [-2.698, 3.467, 9.392], [-4.264, 1.055, 9.392], [-5.831, -1.357, 9.392], [-7.397, -3.768, 9.392], [-2.437, 8.441, 9.392], [-4.003, 6.03, 9.392], [-5.57, 3.618, 9.392], [-7.136, 1.206, 9.392], [-8.703, -1.206, 9.392], [-8.616, 0.452, 7.0], [-9.921, 3.015, 7.0], [-11.488, 0.603, 7.0], [-3.916, 7.688, 7.0], [-5.483, 5.276, 7.0], [-7.049, 2.864, 7.0], [-7.572, -7.085, 7.0], [0.0, 0.0, 7.0], [-5.222, 10.25, 7.0], [-6.788, 7.838, 7.0], [-8.355, 5.427, 7.0], [-8.877, -4.522, 7.0], [-1.305, 2.562, 7.0], [-2.872, 0.151, 7.0], [-4.438, -2.261, 7.0], [-6.005, -4.673, 7.0], [-10.182, -1.96, 7.0], [-2.611, 5.125, 7.0], [-4.177, 2.713, 7.0], [-5.744, 0.302, 7.0], [-7.31, -2.11, 7.0]]}, "structure_after_dft": {"cell_A": [[-3.655, 12.662, 0.0], [-9.138, -9.496, 0.0], [0.0, 0.0, 26.712]], "symbols": ["Sn", "S", "S", "Sn", "S", "S", "Sn", "S", "S", "Sn", "S", "S", "Sn", "S", "S", "Sn", "S", "S", "Sn", "S", "S", "Sn", "S", "S", "Sn", "S", "S", "Sn", "S", "S", "Sn", "S", "S", "Sn", "S", "S", "Sn", "S", "S", "Ag", "Ag", "Ag", "Ag", "Ag", "Ag", "Ag", "Ag", "Ag", "Ag", "Ag", "Ag", "Ag", "Ag", "Ag", "Ag", "Ag", "Ag", "Ag", "Ag", "Ag", "Ag", "Ag", "Ag", "Ag", "Ag", "Ag", "Ag", "Ag", "Ag", "Ag", "Ag", "Ag", "Ag", "Ag", "Ag", "Ag", "Ag", "Ag", "Ag", "Ag", "Ag", "Ag", "Ag", "Ag", "Ag", "Ag", "Ag", "Ag", "Ag", "Ag", "Ag", "Ag", "Ag", "Ag", "Ag", "Ag", "Ag", "Ag", "Ag", "Ag", "Ag", "Ag", "Ag", "Ag", "Ag", "Ag", "Ag", "Ag", "Ag", "Ag", "Ag", "Ag", "Ag", "Ag", "Ag", "Ag", "Ag", "Ag", "Ag", "Ag", "Ag", "Ag", "Ag"], "positions_A": [[-19.904, -3.0, 18.101], [-19.899, -0.91, 19.592], [-18.112, -1.921, 16.543], [-21.737, 0.158, 18.172], [-21.744, 2.288, 19.591], [-19.926, 1.202, 16.634], [-23.56, 3.326, 18.099], [-23.572, 5.458, 19.51], [-21.73, 4.345, 16.548], [-18.077, 0.154, 18.127], [-18.065, 2.273, 19.562], [-16.278, 1.208, 16.515], [-19.912, 3.328, 18.129], [-19.915, 5.451, 19.547], [-18.099, 4.345, 16.512], [-21.727, 6.503, 18.062], [-21.733, 8.6, 19.537], [-19.918, 7.54, 16.419], [-16.264, 3.322, 18.063], [-16.261, 5.425, 19.52], [-14.433, 4.382, 16.453], [-18.094, 6.494, 18.07], [-18.081, 8.597, 19.538], [-16.232, 7.546, 16.479], [-19.902, 9.65, 18.07], [-19.884, 11.759, 19.538], [-18.066, 10.723, 16.451], [-12.596, 3.33, 18.025], [-12.61, 5.42, 19.516], [-10.778, 4.398, 16.466], [-14.438, 6.49, 18.073], [-14.449, 8.582, 19.567], [-12.591, 7.583, 16.591], [-16.255, 9.645, 18.085], [-16.257, 11.768, 19.532], [-14.383, 10.706, 16.592], [-18.075, 12.806, 18.051], [-18.071, 14.93, 19.49], [-16.24, 13.865, 16.467], [-0.001, -0.003, 14.133], [-1.298, 2.563, 14.137], [-2.866, 0.152, 14.142], [-4.44, -2.256, 14.124], [-6.007, -4.669, 14.121], [-7.573, -7.084, 14.136], [-2.6, 5.128, 14.132], [-4.173, 2.713, 14.164], [-5.741, 0.299, 14.126], [-7.31, -2.108, 14.118], [-8.872, -4.525, 14.119], [-3.912, 7.693, 14.146], [-5.48, 5.276, 14.165], [-7.05, 2.858, 14.156], [-8.618, 0.448, 14.122], [-10.183, -1.96, 14.119], [-5.223, 10.259, 14.145], [-6.79, 7.845, 14.16], [-8.356, 5.429, 14.161], [-9.926, 3.011, 14.156], [-11.487, 0.602, 14.127], [-11.401, 2.261, 11.811], [-9.051, -7.838, 11.811], [-1.48, -0.754, 11.811], [-3.046, -3.166, 11.811], [-8.268, 7.085, 11.811], [-9.834, 4.673, 11.811], [-1.218, 4.221, 11.811], [-2.785, 1.809, 11.811], [-4.351, -0.603, 11.811], [-5.918, -3.015, 11.811], [-7.484, -5.427, 11.811], [-2.524, 6.783, 11.811], [-4.09, 4.371, 11.811], [-5.657, 1.96, 11.811], [-7.223, -0.452, 11.811], [-8.79, -2.864, 11.811], [-3.829, 9.346, 11.811], [-5.396, 6.934, 11.811], [-6.962, 4.522, 11.811], [-8.529, 2.11, 11.811], [-10.095, -0.302, 11.811], [-10.008, 1.357, 9.468], [-11.314, 3.919, 9.468], [-3.742, 11.004, 9.468], [-5.309, 8.592, 9.468], [-6.875, 6.18, 9.468], [-8.442, 3.768, 9.468], [-8.964, -6.18, 9.468], [-1.392, 0.904, 9.468], [-2.959, -1.507, 9.468], [-4.526, -3.919, 9.468], [-6.092, -6.331, 9.468], [-10.269, -3.618, 9.468], [-2.698, 3.467, 9.468], [-4.264, 1.055, 9.468], [-5.831, -1.357, 9.468], [-7.397, -3.768, 9.468], [-2.437, 8.441, 9.468], [-4.003, 6.03, 9.468], [-5.57, 3.618, 9.468], [-7.136, 1.206, 9.468], [-8.703, -1.206, 9.468], [-8.616, 0.452, 7.119], [-9.921, 3.015, 7.119], [-11.488, 0.603, 7.119], [-3.916, 7.688, 7.119], [-5.483, 5.276, 7.119], [-7.049, 2.864, 7.119], [-7.572, -7.085, 7.119], [0.0, 0.0, 7.119], [-5.222, 10.25, 7.119], [-6.788, 7.838, 7.119], [-8.355, 5.427, 7.119], [-8.877, -4.522, 7.119], [-1.305, 2.562, 7.119], [-2.872, 0.151, 7.119], [-4.438, -2.261, 7.119], [-6.005, -4.673, 7.119], [-10.182, -1.96, 7.119], [-2.611, 5.125, 7.119], [-4.177, 2.713, 7.119], [-5.744, 0.302, 7.119], [-7.31, -2.11, 7.119]]}}, {"contact_thickness": "5 planes", "contact_strains": [-0.0023, -0.0023], "area_A2": 150.42, "weight": 0.5, "values": {"electron_barrier_eV": 0.153, "hole_barrier_eV": 2.311, "work_function_of_slab_underside_eV": 4.519, "vacuum_level_change_on_adding_sheet_eV": 0.562, "rigid_work_of_separation_J_per_m2": 0.9, "spacing_between_outer_planes_A": 2.414}, "largest_force_eV_per_A": 0.022, "structure_from_learned_potential": {"cell_A": [[-3.655, 12.662, 0.0], [-9.138, -9.496, 0.0], [0.0, 0.0, 29.11]], "symbols": ["Sn", "S", "S", "Sn", "S", "S", "Sn", "S", "S", "Sn", "S", "S", "Sn", "S", "S", "Sn", "S", "S", "Sn", "S", "S", "Sn", "S", "S", "Sn", "S", "S", "Sn", "S", "S", "Sn", "S", "S", "Sn", "S", "S", "Sn", "S", "S", "Ag", "Ag", "Ag", "Ag", "Ag", "Ag", "Ag", "Ag", "Ag", "Ag", "Ag", "Ag", "Ag", "Ag", "Ag", "Ag", "Ag", "Ag", "Ag", "Ag", "Ag", "Ag", "Ag", "Ag", "Ag", "Ag", "Ag", "Ag", "Ag", "Ag", "Ag", "Ag", "Ag", "Ag", "Ag", "Ag", "Ag", "Ag", "Ag", "Ag", "Ag", "Ag", "Ag", "Ag", "Ag", "Ag", "Ag", "Ag", "Ag", "Ag", "Ag", "Ag", "Ag", "Ag", "Ag", "Ag", "Ag", "Ag", "Ag", "Ag", "Ag", "Ag", "Ag", "Ag", "Ag", "Ag", "Ag", "Ag", "Ag", "Ag", "Ag", "Ag", "Ag", "Ag", "Ag", "Ag", "Ag", "Ag", "Ag", "Ag", "Ag", "Ag", "Ag", "Ag", "Ag", "Ag", "Ag", "Ag", "Ag", "Ag", "Ag", "Ag", "Ag", "Ag", "Ag", "Ag", "Ag", "Ag", "Ag", "Ag", "Ag", "Ag", "Ag", "Ag", "Ag"], "positions_A": [[-13.058, -2.192, 20.566], [-13.065, -0.076, 22.017], [-11.22, -1.132, 19.009], [-14.908, 0.983, 20.583], [-14.9, 3.08, 22.062], [-13.069, 2.059, 19.029], [-16.729, 4.147, 20.616], [-16.719, 6.256, 22.075], [-14.876, 5.205, 19.06], [-11.233, 0.994, 20.576], [-11.242, 3.084, 22.069], [-9.408, 2.066, 19.04], [-13.072, 4.149, 20.627], [-13.076, 6.251, 22.103], [-11.236, 5.227, 19.118], [-14.888, 7.304, 20.622], [-14.896, 9.432, 22.051], [-13.036, 8.35, 19.101], [-9.404, 4.153, 20.638], [-9.399, 6.254, 22.11], [-7.603, 5.212, 19.077], [-11.237, 7.314, 20.677], [-11.241, 9.441, 22.097], [-9.43, 8.347, 19.113], [-13.056, 10.484, 20.61], [-13.072, 12.602, 22.049], [-11.234, 11.522, 19.051], [-5.747, 4.139, 20.611], [-5.734, 6.259, 22.055], [-3.913, 5.186, 19.023], [-7.583, 7.309, 20.634], [-7.578, 9.429, 22.07], [-5.78, 8.355, 19.027], [-9.416, 10.484, 20.625], [-9.414, 12.593, 22.077], [-7.6, 11.524, 19.03], [-11.228, 13.656, 20.612], [-11.229, 15.757, 22.079], [-9.409, 14.7, 19.017], [0.012, -0.011, 16.518], [-1.306, 2.554, 16.519], [-2.868, 0.148, 16.532], [-4.441, -2.251, 16.519], [-6.007, -4.665, 16.516], [-7.568, -7.088, 16.516], [-2.623, 5.123, 16.518], [-4.179, 2.709, 16.535], [-5.748, 0.306, 16.537], [-7.324, -2.107, 16.519], [-8.888, -4.523, 16.516], [-3.923, 7.695, 16.502], [-5.483, 5.287, 16.524], [-7.045, 2.867, 16.534], [-8.622, 0.448, 16.528], [-10.2, -1.965, 16.516], [-5.214, 10.254, 16.509], [-6.786, 7.855, 16.518], [-8.348, 5.435, 16.518], [-9.913, 3.009, 16.517], [-11.487, 0.594, 16.504], [-11.401, 2.261, 14.165], [-9.051, -7.838, 14.165], [-1.48, -0.754, 14.165], [-3.046, -3.166, 14.165], [-8.268, 7.085, 14.165], [-9.834, 4.673, 14.165], [-1.218, 4.221, 14.165], [-2.785, 1.809, 14.165], [-4.351, -0.603, 14.165], [-5.918, -3.015, 14.165], [-7.484, -5.427, 14.165], [-2.524, 6.783, 14.165], [-4.09, 4.371, 14.165], [-5.657, 1.96, 14.165], [-7.223, -0.452, 14.165], [-8.79, -2.864, 14.165], [-3.829, 9.346, 14.165], [-5.396, 6.934, 14.165], [-6.962, 4.522, 14.165], [-8.529, 2.11, 14.165], [-10.095, -0.302, 14.165], [-10.008, 1.357, 11.783], [-11.314, 3.919, 11.783], [-3.742, 11.004, 11.783], [-5.309, 8.592, 11.783], [-6.875, 6.18, 11.783], [-8.442, 3.768, 11.783], [-8.964, -6.18, 11.783], [-1.392, 0.904, 11.783], [-2.959, -1.507, 11.783], [-4.526, -3.919, 11.783], [-6.092, -6.331, 11.783], [-10.269, -3.618, 11.783], [-2.698, 3.467, 11.783], [-4.264, 1.055, 11.783], [-5.831, -1.357, 11.783], [-7.397, -3.768, 11.783], [-2.437, 8.441, 11.783], [-4.003, 6.03, 11.783], [-5.57, 3.618, 11.783], [-7.136, 1.206, 11.783], [-8.703, -1.206, 11.783], [-8.616, 0.452, 9.394], [-9.921, 3.015, 9.394], [-11.488, 0.603, 9.394], [-3.916, 7.688, 9.394], [-5.483, 5.276, 9.394], [-7.049, 2.864, 9.394], [-7.572, -7.085, 9.394], [0.0, 0.0, 9.394], [-5.222, 10.25, 9.394], [-6.788, 7.838, 9.394], [-8.355, 5.427, 9.394], [-8.877, -4.522, 9.394], [-1.305, 2.562, 9.394], [-2.872, 0.151, 9.394], [-4.438, -2.261, 9.394], [-6.005, -4.673, 9.394], [-10.182, -1.96, 9.394], [-2.611, 5.125, 9.394], [-4.177, 2.713, 9.394], [-5.744, 0.302, 9.394], [-7.31, -2.11, 9.394], [-7.223, -0.452, 7.0], [-8.529, 2.11, 7.0], [-10.095, -0.302, 7.0], [-2.524, 6.783, 7.0], [-4.09, 4.371, 7.0], [-5.657, 1.96, 7.0], [-9.834, 4.673, 7.0], [-11.401, 2.261, 7.0], [-3.829, 9.346, 7.0], [-5.396, 6.934, 7.0], [-6.962, 4.522, 7.0], [-7.484, -5.427, 7.0], [-9.051, -7.838, 7.0], [-1.48, -0.754, 7.0], [-3.046, -3.166, 7.0], [-8.268, 7.085, 7.0], [-8.79, -2.864, 7.0], [-1.218, 4.221, 7.0], [-2.785, 1.809, 7.0], [-4.351, -0.603, 7.0], [-5.918, -3.015, 7.0]]}, "structure_after_dft": {"cell_A": [[-3.655, 12.662, 0.0], [-9.138, -9.496, 0.0], [0.0, 0.0, 29.11]], "symbols": ["Sn", "S", "S", "Sn", "S", "S", "Sn", "S", "S", "Sn", "S", "S", "Sn", "S", "S", "Sn", "S", "S", "Sn", "S", "S", "Sn", "S", "S", "Sn", "S", "S", "Sn", "S", "S", "Sn", "S", "S", "Sn", "S", "S", "Sn", "S", "S", "Ag", "Ag", "Ag", "Ag", "Ag", "Ag", "Ag", "Ag", "Ag", "Ag", "Ag", "Ag", "Ag", "Ag", "Ag", "Ag", "Ag", "Ag", "Ag", "Ag", "Ag", "Ag", "Ag", "Ag", "Ag", "Ag", "Ag", "Ag", "Ag", "Ag", "Ag", "Ag", "Ag", "Ag", "Ag", "Ag", "Ag", "Ag", "Ag", "Ag", "Ag", "Ag", "Ag", "Ag", "Ag", "Ag", "Ag", "Ag", "Ag", "Ag", "Ag", "Ag", "Ag", "Ag", "Ag", "Ag", "Ag", "Ag", "Ag", "Ag", "Ag", "Ag", "Ag", "Ag", "Ag", "Ag", "Ag", "Ag", "Ag", "Ag", "Ag", "Ag", "Ag", "Ag", "Ag", "Ag", "Ag", "Ag", "Ag", "Ag", "Ag", "Ag", "Ag", "Ag", "Ag", "Ag", "Ag", "Ag", "Ag", "Ag", "Ag", "Ag", "Ag", "Ag", "Ag", "Ag", "Ag", "Ag", "Ag", "Ag", "Ag", "Ag", "Ag", "Ag", "Ag"], "positions_A": [[-13.059, -2.191, 20.438], [-13.065, -0.077, 21.892], [-11.225, -1.129, 18.872], [-14.906, 0.984, 20.457], [-14.908, 3.079, 21.933], [-13.062, 2.058, 18.904], [-16.728, 4.15, 20.47], [-16.72, 6.258, 21.938], [-14.852, 5.22, 18.932], [-11.234, 0.994, 20.452], [-11.247, 3.078, 21.953], [-9.426, 2.07, 18.91], [-13.072, 4.151, 20.514], [-13.084, 6.252, 21.993], [-11.234, 5.235, 19.033], [-14.888, 7.307, 20.502], [-14.895, 9.438, 21.927], [-13.026, 8.351, 19.005], [-9.407, 4.152, 20.53], [-9.392, 6.251, 22.005], [-7.621, 5.223, 18.963], [-11.236, 7.315, 20.586], [-11.24, 9.453, 21.984], [-9.432, 8.339, 19.022], [-13.056, 10.487, 20.488], [-13.069, 12.608, 21.918], [-11.237, 11.505, 18.918], [-5.748, 4.137, 20.466], [-5.728, 6.251, 21.924], [-3.906, 5.207, 18.877], [-7.581, 7.308, 20.519], [-7.572, 9.428, 21.949], [-5.777, 8.36, 18.901], [-9.413, 10.484, 20.504], [-9.412, 12.597, 21.941], [-7.586, 11.508, 18.883], [-11.226, 13.657, 20.467], [-11.224, 15.753, 21.947], [-9.414, 14.707, 18.83], [0.005, -0.003, 16.507], [-1.3, 2.56, 16.503], [-2.869, 0.147, 16.531], [-4.438, -2.265, 16.514], [-6.005, -4.67, 16.5], [-7.569, -7.089, 16.5], [-2.61, 5.126, 16.516], [-4.174, 2.711, 16.531], [-5.747, 0.3, 16.531], [-7.316, -2.116, 16.506], [-8.883, -4.524, 16.5], [-3.918, 7.692, 16.508], [-5.482, 5.281, 16.527], [-7.051, 2.869, 16.528], [-8.619, 0.45, 16.53], [-10.186, -1.963, 16.509], [-5.215, 10.25, 16.515], [-6.788, 7.841, 16.506], [-8.353, 5.432, 16.501], [-9.923, 3.013, 16.508], [-11.488, 0.598, 16.511], [-11.401, 2.261, 14.177], [-9.051, -7.838, 14.177], [-1.48, -0.754, 14.177], [-3.046, -3.166, 14.177], [-8.268, 7.085, 14.177], [-9.834, 4.673, 14.177], [-1.218, 4.221, 14.177], [-2.785, 1.809, 14.177], [-4.351, -0.603, 14.177], [-5.918, -3.015, 14.177], [-7.484, -5.427, 14.177], [-2.524, 6.783, 14.177], [-4.09, 4.371, 14.177], [-5.657, 1.96, 14.177], [-7.223, -0.452, 14.177], [-8.79, -2.864, 14.177], [-3.829, 9.346, 14.177], [-5.396, 6.934, 14.177], [-6.962, 4.522, 14.177], [-8.529, 2.11, 14.177], [-10.095, -0.302, 14.177], [-10.008, 1.357, 11.822], [-11.314, 3.919, 11.822], [-3.742, 11.004, 11.822], [-5.309, 8.592, 11.822], [-6.875, 6.18, 11.822], [-8.442, 3.768, 11.822], [-8.964, -6.18, 11.822], [-1.392, 0.904, 11.822], [-2.959, -1.507, 11.822], [-4.526, -3.919, 11.822], [-6.092, -6.331, 11.822], [-10.269, -3.618, 11.822], [-2.698, 3.467, 11.822], [-4.264, 1.055, 11.822], [-5.831, -1.357, 11.822], [-7.397, -3.768, 11.822], [-2.437, 8.441, 11.822], [-4.003, 6.03, 11.822], [-5.57, 3.618, 11.822], [-7.136, 1.206, 11.822], [-8.703, -1.206, 11.822], [-8.616, 0.452, 9.469], [-9.921, 3.015, 9.469], [-11.488, 0.603, 9.469], [-3.916, 7.688, 9.469], [-5.483, 5.276, 9.469], [-7.049, 2.864, 9.469], [-7.572, -7.085, 9.469], [0.0, 0.0, 9.469], [-5.222, 10.25, 9.469], [-6.788, 7.838, 9.469], [-8.355, 5.427, 9.469], [-8.877, -4.522, 9.469], [-1.305, 2.562, 9.469], [-2.872, 0.151, 9.469], [-4.438, -2.261, 9.469], [-6.005, -4.673, 9.469], [-10.182, -1.96, 9.469], [-2.611, 5.125, 9.469], [-4.177, 2.713, 9.469], [-5.744, 0.302, 9.469], [-7.31, -2.11, 9.469], [-7.223, -0.452, 7.108], [-8.529, 2.11, 7.108], [-10.095, -0.302, 7.108], [-2.524, 6.783, 7.108], [-4.09, 4.371, 7.108], [-5.657, 1.96, 7.108], [-9.834, 4.673, 7.108], [-11.401, 2.261, 7.108], [-3.829, 9.346, 7.108], [-5.396, 6.934, 7.108], [-6.962, 4.522, 7.108], [-7.484, -5.427, 7.108], [-9.051, -7.838, 7.108], [-1.48, -0.754, 7.108], [-3.046, -3.166, 7.108], [-8.268, 7.085, 7.108], [-8.79, -2.864, 7.108], [-1.218, 4.221, 7.108], [-2.785, 1.809, 7.108], [-4.351, -0.603, 7.108], [-5.918, -3.015, 7.108]]}}], "notes_on_the_results": {"notes": ["in the slab's own method the sheet's conduction edge lies at −0.09 eV from the Fermi level, so with 0.1 eV of smearing electrons enter that band and hold the Fermi level there; the electron barrier uses HSE06's edge with its spin–orbit shift, which lies at +0.23 eV from that one", "some of the sheet's atoms lie about a bond's length from the contact's, so mixed states may lie in its gap"]}, "run_times": ["starting structure from the learned potential PET-MAD, 2 runs (123 to 144 atoms): 41 to 58 s each on 16 vCPUs (AMD EPYC, Intel Xeon).", "r²SCAN+rVV10 relaxation in our DFT code, 2 runs (123 to 144 atoms): 557 to 710 s each on 60 vCPUs (AMD EPYC).", "r²SCAN+rVV10 single point in our DFT code, 2 runs (123 to 144 atoms): 256 to 410 s each on 60 vCPUs (AMD EPYC).", "r²SCAN+rVV10 single points on the whole and its two parts in our DFT code, 2 runs (123 to 144 atoms): 254 to 262 s each on 60 vCPUs (AMD EPYC)."]}